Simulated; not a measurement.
{"formula": "Mg5Pt2Bi2", "space_group": "Cmce", "property": "relaxed structure and formation energy", "method": {"name": "r²SCAN", "program": "our DFT code", "known_error": "On compounds other than oxides and halides in our tests, it missed measured formation enthalpies by 0.06 eV per atom and volumes by 1.6% on average. Its competing phases and elements may have used any of our builds. Put on one zero, their energies agreed within 0.13 meV per atom in nine of ten, but about one magnetic run in fifty ended in another state."}, "notes": ["A learned potential took the relaxation's first steps, and DFT finished it. No distortion of lower symmetry was looked for, except any that an order of spins or orbitals brings, so the crystal may be unstable against one.", "The values with spin–orbit coupling rest on a further run, with no atom moved. All the others leave it out. In our tests on six compounds, our DFT code and VASP differed by 0.01 eV per atom on average in the coupling's effect on the formation energy.", "The hull is built from a list of measured and predicted phases of these elements, in the same method. Most of those were relaxed by a learned potential and then loosely by DFT, which in a few left the potential's cell as it was.", "In our tests the cohesive energies of 22 transition metals missed by 0.4 eV per atom on average, and a compound carries its elements' errors in proportion.", "Without spin–orbit coupling, which lowers free atoms of Tl, Pb, Bi and Po, the cohesive energy is too high.", "The states at the Fermi level are averaged over about 0.1 eV.", "A label such as Mg1 counts that element's sites, in the structure's order.", "The formation energy is relative to hcp Mg, fcc Pt and rhombohedral Bi.", "Our list of phases has no other structure of this formula, so none was compared."], "structure": {"cell": {"a": 15.042, "b": 7.17, "c": 7.281}, "sites": [["Mg", "4a", 0, 0, 0], ["Mg", "16g", 0.1115, 0.1591, 0.3391], ["Pt", "8f", 0, 0.138, 0.6351], ["Bi", "8d", 0.2125, 0, 0]], "relaxed_in": "r²SCAN", "before_relaxation": {"source": "a calculated one from the Alexandria database", "space_group": "Cmce", "cell": {"a": 16.526, "b": 6.999, "c": 7.009}, "sites": [["Mg", "4a", 0, 0, 0], ["Mg", "16g", 0.1094, 0.1637, 0.3378], ["Pt", "8f", 0, 0.138, 0.6373], ["Bi", "8d", 0.2287, 0, 0]]}}, "values": {"formation_energy_eV_per_atom": -0.498, "energy_above_hull_meV_per_atom": 87, "cohesive_energy_eV_per_atom": 3.22, "band_gap_eV": 0.0, "states_at_fermi_level_per_eV_per_atom": 0.27, "unenhanced_sommerfeld_coefficient_mJ_per_K2_per_mol_of_atoms": 0.64, "density_g_per_cm3": 7.86, "volume_Å3_per_atom": 21.81, "magnetic_order": "none", "formation_energy_with_spin_orbit_eV_per_atom": -0.481, "band_gap_with_spin_orbit_eV": 0.0, "states_at_fermi_level_with_spin_orbit_per_eV_per_atom": 0.3, "dimensions_of_bonding": 3, "is_polar": false, "nearest_neighbours_Å": {"Mg–Pt": 2.67, "Mg–Bi": 3.11}, "neighbours": {"Mg1": "4 Pt (2 at 2.78 and 2 at 2.84 Å), 8 Mg (4 at 3.19 and 4 at 3.20 Å) and 2 Bi at 3.20 Å", "Mg2": "3 Pt (1 at 2.67, 1 at 2.72 and 1 at 2.74 Å), 3 Bi (2 at 3.11 and 1 at 3.12 Å) and 4 Mg at 3.19 to 3.35 Å", "Pt": "8 Mg at 2.67 to 2.84 Å and 1 Pt at 2.79 Å", "Bi": "7 Mg (4 at 3.11, 2 at 3.12 and 1 at 3.20 Å)"}, "shortest_distances_of_other_pairs_Å": {"Bi–Bi": 3.76}, "lowest_mixture_of_other_formulas": [{"formula": "Mg3Bi2", "space_group": "Ia-3", "share_of_atoms": 0.556, "formation_energy_eV_per_atom": -0.324, "structure_is_from": "the Materials Project"}, {"formula": "MgPt", "space_group": "P4/mmm", "share_of_atoms": 0.444, "formation_energy_eV_per_atom": -0.912, "structure_is_by_analogy": true}], "energy_above_that_mixture_meV_per_atom": 87}, "notes_on_the_results": {"notes": ["No lower state came from starting with parallel or opposed spins.", "Its electrons could fill whole bands, but these overlap the next by at least 1.01 eV."]}, "run_times": {"relaxation_and_ground_state": ["The learned potential PET-MAD, first guess at the structure, which DFT may not use (18 atoms): 9 s on 4 vCPUs (Intel Xeon).", "Our DFT code, r²SCAN single point, 3 runs (18 atoms): from 32 s (90 k-points, light settings) to 58 s (36 k-points, spin-polarised) on 4 vCPUs (Intel Xeon), summing to 2.1 min.", "Our DFT code, r²SCAN single point, 8 runs: from 7 s (18 atoms, 90 k-points, spin-polarised, light settings) to 46 s (36 atoms, 48 k-points, spin-polarised, light settings) on 16 vCPUs, summing to 2.8 min.", "Our DFT code, r²SCAN relaxation, 2 runs (18 atoms): 8 s (96 k-points, 4 steps) and 16 s (120 k-points, 9 steps) on 16 vCPUs (AMD EPYC).", "Our DFT code, r²SCAN single point with band energies (18 atoms, 144 k-points, bands at 127 k-points): 17 s on 16 vCPUs (AMD EPYC).", "Our DFT code, r²SCAN single point with density of states (18 atoms, 48 k-points, 384-point k-mesh for the density of states): 12 s on 16 vCPUs (AMD EPYC).", "Our DFT code, r²SCAN+SOC single point with density of states (18 atoms, 48 k-points, 384-point k-mesh for the density of states): 39 s on 16 vCPUs (AMD EPYC).", "Together these used 78 vCPU-minutes."]}}